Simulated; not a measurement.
{"formula": "Nb2IrSe6", "space_group": "C2/m", "property": "Bader charges", "method": {"name": "r²SCAN+rVV10, with Bader's analysis of the density", "program": "our DFT code", "known_error": "In our tests on over 100 crystals, our DFT code's and VASP's mean charges of an element differed by 0.01 e in the median, and by about 0.3 e at most, in perchlorates, where our DFT code's match a calculation with all the electrons."}, "notes": ["Sites are numbered by element in the order of the structure's list, and are given only where an element's atoms differ by 0.05 e or more.", "A Bader charge is not an oxidation state: in a salt it's usually smaller, and in an alloy it also counts how the atoms share the space.", "Our own script averages the atoms' charges, and gives any maximum of the density on a bond between two like atoms of a non-metal or metalloid to those atoms.", "Electrons between the atoms, as in an electride, count as an atom's unless the density has a maximum there.", "The values leave out spin–orbit coupling."], "structure": {"cell": {"a": 12.918, "b": 3.533, "c": 10.111, "beta": 119.98}, "sites": [["Ir", "2a", 0, 0, 0], ["Nb", "4i", 0.3499, 0, 0.7004], ["Se", "4i", 0.011, 0, 0.7532], ["Se", "4i", 0.3229, 0, 0.415], ["Se", "4i", 0.3421, 0, 0.9398]], "relaxed_in": "r²SCAN+rVV10", "starting_structure": "a calculated one from the Alexandria database"}, "values": {"mean_charges_e": {"Ir": 0.06, "Nb": 1.69, "Se": -0.57}, "charges_of_unlike_sites_e": {"Se1": -0.54, "Se2": -0.83, "Se3": -0.36}, "mean_basin_volumes_Å3": {"Ir": 17.0, "Nb": 13.0, "Se": 26.1}}, "ground_state": {"method": "r²SCAN+rVV10", "program": "our DFT code", "energy_above_hull_meV_per_atom": 85, "magnetic_order": "none"}, "run_times": {"this_property": ["Our DFT code, r²SCAN+rVV10 single point with Bader charges (9 atoms, 450 k-points): 12 s on 16 vCPUs (AMD EPYC)."]}}